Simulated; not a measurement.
{"formula": "Na2PbI4", "space_group": "Cmmm", "property": "point defect", "of": {"defect": "Tl on Pb's site"}, "method": {"name": "DD-RSH-CAM supercell at one k-point, with the atoms held where r²SCAN+rVV10 left them after a search in PBEsol, and corrected for its size", "program": "VASP 6.6.1, with our DFT code for the band gap and the permittivities, and pydefect 0.10.1 for the correction", "known_error": "Four deep acceptors' levels were 0.4 to 1.2 eV deeper than measured."}, "notes": ["Charges from +1 to −1 were calculated, in a supercell of 56 atoms whose images lie 12.8 Å apart. There, at one mean-value k-point, away from Γ, VASP relaxed nine defect structures with PBEsol, and then, with r²SCAN+rVV10, the best at each charge that the defect held. A relaxation stops, often at its first step in the second functional, once it is predicted to gain under 4 meV more in the first or 8 meV in the second, and that gain is counted. One that runs out of steps may have up to 50 meV left. The size correction (after Kumagai and Oba) uses a static permittivity of 6.7 to 13.7 by axis.", "VASP then ran DD-RSH-CAM on four of the defect's structures and on the perfect cell, with the atoms held. Those are the states that were stable in r²SCAN or might become so, and the hybrid hasn't tested any other charge. The valence-band top is the perfect cell's highest level, moved by r²SCAN's step from its k-point to the true top, and the gap of 4.4 eV is DD-RSH-CAM's by our DFT code. These values leave out spin–orbit coupling, which narrows the ground state's gap by 0.64 eV. DD-RSH-CAM's share of exact exchange falls from 100% at short range to 24% at long range, which is the inverse of the crystal's electronic permittivity, and is half way between at 0.4 Å.", "Spin–orbit coupling is left out, and could move a level in the 6p shell of Tl by half an eV or more, though hardly one in its 6s shell.", "Only the nearest neighbours are listed, so longer bonds may be left out.", "The remaining notes are on the crystal's structure and ground state.", "Without spin–orbit coupling, the gap in r²SCAN+rVV10 of a halide of Tl or Pb is typically about 10% too narrow.", "With spin–orbit coupling a gap in r²SCAN+rVV10 is usually too narrow, so it needn't be nearer the real one than the gap without."], "caution": "Some of these results are doubtful; see the notes after them.", "values": {"host_band_gap_eV": 4.4, "stable_charges": [1, 0, -1], "transition_levels": [{"charges": "+1/0", "above_valence_band_eV": 1.19, "below_conduction_band_eV": 3.21}, {"charges": "0/-1", "above_valence_band_eV": 1.47, "below_conduction_band_eV": 2.92}]}, "structure": {"cell": {"a": 8.981, "b": 12.824, "c": 4.543}, "sites": [["Na", "4e", 0.25, 0.25, 0], ["Pb", "2c", 0.5, 0, 0.5], ["I", "4g", 0.2434, 0, 0], ["I", "4j", 0, 0.2481, 0.5]], "relaxed_in": "r²SCAN+rVV10", "starting_structure": "a calculated one from the Alexandria database"}, "ground_state": {"method": "r²SCAN+rVV10", "program": "our DFT code", "energy_above_hull_meV_per_atom": 2, "magnetic_order": "none"}, "notes_on_the_results": {"notes": ["As the Fermi level rises through the gap, the defect's charge goes from +1 to 0, then −1. (+1/0) lies 1.19 eV above the valence-band top and 3.21 eV below the conduction-band bottom. (0/−1) lies 1.47 eV above the valence-band top and 2.92 eV below the conduction-band bottom.", "Counting from the valence-band top, the study from r²SCAN+rVV10's energies, in HSE06's gap of 3.6 eV, has (+1/0) unsettled at 0.33 eV; (0/−1) at 1.26 eV. That puts (0/−1) 2.31 eV below HSE06's conduction-band bottom. That study's energy at a charge of 0 isn't plain r²SCAN's, whose self-interaction tends to spread a carrier. The trapped hole's energy is taken from its orbital, as calculated in the same structure without that carrier.", "At a charge of −1, it has 6 I at 3.42 Å, where Pb had 6 I at 3.23 Å. At a charge of 0, with one unpaired electron and 38% of the atoms' spin on one Tl, it has 6 I at 3.19 to 3.22 Å, where Pb had 6 I at 3.23 Å. At a charge of +1, it has 6 I at 3.03 Å, where Pb had 6 I at 3.23 Å.", "With self-interaction taken out, the study in r²SCAN traps a hole 1.26 eV from the valence-band top, at a charge of 0. Methods can differ by half an eV or more on such a carrier, even on one structure."]}, "run_times": {"this_property": ["Our DFT code, r²SCAN DFPT permittivity and Born charges with their ground state (7 atoms, 32 k-points, 150-point k-mesh for the density and further k-points of its own for the field's response): 72 s on 4 vCPUs (Intel Xeon).", "Our DFT code, RPA@r²SCAN dielectric matrix at one q-point with its ground state (7 atoms, 2 k-points, 1,091 empty bands, 150 eV screening cutoff): 26 s on 16 vCPUs (Intel Xeon).", "Our DFT code, DD-RSH-CAM single point (7 atoms, 36 k-points): 35 s on 16 vCPUs (Intel Xeon).", "Our DFT code, DD-RSH-CAM's screened stand-in single point with band energies (7 atoms, 36 k-points, bands at 5 k-points): 79 s on 16 vCPUs (Intel Xeon).", "Our DFT code, r²SCAN single point, 2 runs (7 atoms): 7 s (32 k-points) and 9 s (144 k-points) on 4 vCPUs (Intel Xeon).", "Our DFT code, r²SCAN single point with band energies, 3 runs (7 atoms): from 6 s (105 k-points, bands at 4 k-points) to 9 s (32 k-points, bands at 64 k-points) on 4 vCPUs, summing to 22 s.", "Our DFT code, HSE06 single point with band energies (7 atoms, 36 k-points, bands at 5 k-points): 66 s on 16 vCPUs (Intel Xeon).", "Our DFT code, r²SCAN DFPT Γ-point phonons, permittivity and Born charges with their ground state (7 atoms, 32 k-points, 150-point k-mesh for the density and further k-points of its own for the field's response): 26 s on 16 vCPUs (Intel Xeon).", "pydefect, finite-size charge corrections, 16 runs: 2 to 3 s each on 4 vCPUs, summing to 38 s.", "Its runs, timed or not, include those on the perfect crystal, and the semilocal search for the defect's structures."]}}